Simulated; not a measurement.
{"material": "amorphous SiO₂/largely crystalline HfO₂ with an oxide layer of 50% Ce and 50% Mg", "family": "dipole layers between amorphous silica and largely crystalline hafnia", "design": {"dopant": "Ce", "codopant": "Mg", "share": 50}, "added_cations_1e14_per_cm2": {"Ce": 3.63, "Mg": 3.63}, "method": "Learned potentials made this structure. NEP89 quenched the two films, and PET-MAD relaxed them, and then, with every mass set to 25 u, melted the middle of the stack at 5000 K, held it at 3200 K for 4.5 ps, cooled it to 1400 K in 9 ps and then to 100 K, and relaxed it. r²SCAN at 500 eV (PAW, Γ point, dipole correction) then relaxed it for up to 12 steps, towards 0.12 eV/Å. Atoms tagged 0 stayed where the potentials put them, and those tagged 2 moved as one body. The undoped stacks' and crystalline oxides' values were calculated beforehand in the DFT code, with the same PAW files. A threshold shift is the vacuum step of a blank, which is the same stack with a layer of HfO₂, less this stack's.", "check_against_measurements": "This method missed its check: for six elements, differences between mean shifts were 0.32 V off, where 0.25 was allowed and predicting no change gives 0.44. That supports a large change's direction, and not its size. The other quantities are unchecked. No measured shift was compared for Ce.", "limits": "There is no silicon channel, gate metal or fixed charge, and the layer was put at the interface by hand. The potentials have no explicit long-range electrostatics. PET-MAD's energies favour large dipoles more than r²SCAN's do, so it probably exaggerates differences between layers. The slab's free faces can set its gap. The melt's height is fixed by an assumed volume for each oxide, which the added thickness mostly repeats.", "note": "This is one small glass. Its step scatters from glass to glass by 0.6 to 1.2 V, depending on the layer, so only the mean of many is a prediction. A state's shares are as the DFT code divides it among the atoms, and another division would give other shares.", "zero_of_the_shifts": "The blank only adds HfO₂ to HfO₂, which should shift nothing, yet its vacuum step lies 0.26 ± 0.05 V from that of the stack with no layer, for an unknown cause. So the zero of these shifts is unsure by about that much, and those from the blank were mostly more negative than the measured ones.", "threshold_shift_of_all_cells_V": {"mean": -0.422, "standard_error": 0.064, "cells": 125, "mean_from_the_stack_with_no_layer": -0.147}, "left_out_of_the_mean_because": "the gap was under 0.2 eV", "r2SCAN": {"vacuum_step_hafnia_less_silica_eV": -0.812, "slab_gap_eV": 0.099, "highest_filled_state_shares": {"O": 0.94, "Si": 0.0, "Hf": 0.05, "Mg": 0.0, "Ce": 0.01}, "lowest_empty_state_shares": {"O": 0.02, "Si": 0.0, "Hf": 0.0, "Mg": 0.0, "Ce": 0.98}, "threshold_shift_V": -0.553, "largest_force_left_eV_per_angstrom": 1.205, "dopants": {"Ce": {"effective_coordination_number": 4.41, "oxygen_bond_angstrom": 2.174, "share_of_its_oxygens_on_Si": 0.47, "share_of_its_oxygens_on_Hf": 0.59}, "Mg": {"effective_coordination_number": 4.25, "oxygen_bond_angstrom": 2.034, "share_of_its_oxygens_on_Si": 0.67, "share_of_its_oxygens_on_Hf": 0.67}}, "Si_O_Si_bridges": 36, "oxygens_on_one_Si": 24, "O_O_bonds": 0}, "structure_from_the_learned_potentials": {"cell_angstrom": [10.5, 10.5, 29.0], "elements": "O O O O O Si Si O Si Si Si Si O O O O O O Si O O O Si O Si Si O Si Si O O O O O O Si O O O O Si O O O O Si Si Si O O O Si Si Si O O O O O O O Si O O O Si O O Si Si O O Hf O O O Hf Hf O O O O Hf O O Hf O O Hf O Hf O O O Hf O O O O O Hf Hf O O O O O O O Hf O O O O O O O Hf Hf Hf Hf O O O O O Hf O O Hf Hf O O Hf Hf O O Hf Hf O Hf Hf O O Mg Ce O O O O Ce O Mg O O O Ce Mg O Mg O O Ce O", "tags": "00011101110100101100001110110011101000110001010010101100001001111000111112211211212111211122221112222112222221121112112221112222221211211211122111111111111111111111", "positions_angstrom": [[0.65, 7.372, 8.79], [7.923, 1.244, 9.019], [8.606, 9.774, 6.006], [7.188, 3.066, 16.006], [4.026, 5.647, 14.444], [7.366, 7.138, 10.111], [7.054, 9.508, 6.449], [7.119, 5.931, 11.141], [8.273, 2.886, 9.478], [6.257, 4.536, 11.262], [3.577, 5.791, 7.381], [3.16, 8.061, 12.149], [9.646, 9.429, 8.314], [1.666, 3.479, 5.454], [8.824, 7.802, 10.266], [0.365, 2.667, 7.552], [8.566, 5.761, 14.457], [6.239, 4.252, 12.859], [6.63, 6.561, 7.184], [2.725, 1.775, 7.076], [2.504, 6.864, 6.782], [7.392, 6.573, 8.629], [8.026, 1.7, 15.634], [9.935, 10.345, 12.761], [2.763, 5.054, 17.274], [6.426, 0.661, 8.756], [5.497, 0.335, 10.086], [9.942, 6.547, 13.944], [10.016, 9.482, 6.746], [9.395, 3.806, 5.682], [9.544, 3.182, 10.407], [0.485, 5.655, 13.089], [1.749, 8.655, 12.732], [0.58, 0.2, 6.563], [6.565, 9.646, 12.305], [1.262, 1.297, 7.565], [8.175, 3.65, 7.994], [7.003, 2.709, 5.755], [6.912, 3.378, 10.324], [4.734, 4.759, 10.663], [0.353, 3.848, 6.406], [1.536, 0.612, 8.994], [5.041, 6.431, 7.473], [3.981, 9.168, 11.249], [3.737, 4.37, 6.635], [4.264, 7.189, 14.897], [5.783, 1.675, 6.064], [3.136, 2.977, 6.07], [7.533, 1.12, 14.204], [4.432, 2.27, 5.337], [4.127, 5.943, 17.507], [7.929, 3.869, 6.408], [3.178, 5.241, 10.441], [0.212, 9.006, 12.314], [6.676, 9.743, 8.022], [6.801, 7.912, 6.279], [5.627, 1.62, 7.699], [6.175, 0.134, 5.623], [3.004, 6.653, 11.332], [0.434, 5.36, 7.022], [0.163, 8.031, 6.329], [10.109, 8.415, 9.482], [0.4, 9.076, 10.708], [2.826, 1.083, 12.274], [6.772, 3.925, 19.403], [0.928, 6.899, 7.235], [2.892, 5.455, 8.813], [7.207, 5.324, 6.297], [5.591, 9.457, 11.05], [10.212, 3.045, 18.176], [2.206, 4.056, 10.979], [3.289, 7.915, 16.002], [1.199, 10.243, 19.318], [1.492, 0.037, 21.65], [10.237, 8.142, 23.66], [5.158, 9.992, 15.53], [8.146, 9.924, 13.528], [3.24, 1.453, 22.133], [2.954, 9.166, 19.855], [3.03, 6.55, 19.946], [6.741, 0.084, 23.605], [0.012, 7.043, 15.386], [10.238, 6.702, 22.136], [4.029, 8.053, 13.514], [7.089, 5.551, 17.081], [3.231, 2.052, 17.906], [4.988, 7.816, 21.846], [10.382, 3.947, 19.526], [3.03, 7.803, 18.241], [4.88, 3.448, 17.671], [4.989, 9.29, 23.235], [8.5, 5.288, 21.651], [3.239, 0.084, 23.606], [8.486, 7.814, 21.849], [8.681, 0.369, 19.377], [3.21, 1.295, 19.897], [10.231, 6.535, 20.039], [6.735, 8.142, 23.663], [4.988, 2.568, 21.843], [6.74, 5.333, 23.605], [4.989, 4.039, 23.234], [1.344, 5.404, 19.627], [5.846, 7.23, 15.295], [10.242, 5.333, 23.61], [3.239, 5.334, 23.608], [3.24, 8.144, 23.661], [8.5, 0.036, 21.651], [1.491, 5.286, 21.651], [10.241, 0.082, 23.608], [10.282, 8.878, 16.53], [9.649, 7.905, 12.987], [8.489, 2.565, 21.848], [5.054, 0.949, 18.005], [2.751, 1.846, 15.853], [10.39, 1.24, 20.094], [1.488, 7.815, 21.85], [6.796, 1.248, 19.924], [6.529, 2.359, 18.063], [3.237, 6.704, 22.135], [6.736, 6.704, 22.136], [1.489, 9.289, 23.236], [4.943, 8.606, 18.299], [7.405, 9.303, 18.97], [10.146, 4.068, 16.882], [4.994, 0.041, 21.65], [10.241, 2.892, 23.657], [8.489, 9.288, 23.235], [6.737, 2.894, 23.659], [1.492, 2.565, 21.846], [1.491, 4.038, 23.235], [8.655, 7.763, 19.465], [3.241, 2.893, 23.66], [2.724, 0.005, 17.679], [5.878, 5.458, 18.593], [6.738, 1.455, 22.135], [1.658, 6.176, 17.74], [1.168, 8.567, 18.025], [8.492, 4.038, 23.235], [4.635, 10.24, 19.566], [6.902, 6.672, 19.897], [0.884, 2.733, 15.568], [10.24, 1.452, 22.134], [4.99, 5.289, 21.649], [1.016, 9.898, 15.308], [2.191, 4.912, 13.986], [6.545, 9.115, 16.746], [1.075, 3.24, 13.703], [7.464, 0.781, 16.906], [9.949, 9.215, 19.992], [9.911, 10.391, 17.802], [3.017, 10.204, 15.363], [2.24, 4.403, 15.914], [0.337, 3.898, 11.874], [9.618, 1.807, 15.539], [0.988, 2.11, 17.784], [6.155, 8.195, 10.227], [6.454, 4.994, 14.873], [8.517, 3.875, 20.196], [8.434, 9.155, 15.327], [9.17, 5.81, 16.514], [8.727, 2.416, 18.503], [8.976, 7.505, 17.545], [2.885, 1.497, 10.509], [2.56, 4.014, 18.548]]}, "structure_after_r2SCAN": {"cell_angstrom": [10.5, 10.5, 29.0], "elements": "O O O O O Si Si O Si Si Si Si O O O O O O Si O O O Si O Si Si O Si Si O O O O O O Si O O O O Si O O O O Si Si Si O O O Si Si Si O O O O O O O Si O O O Si O O Si Si O O Hf O O O Hf Hf O O O O Hf O O Hf O O Hf O Hf O O O Hf O O O O O Hf Hf O O O O O O O Hf O O O O O O O Hf Hf Hf Hf O O O O O Hf O O Hf Hf O O Hf Hf O O Hf Hf O Hf Hf O O Mg Ce O O O O Ce O Mg O O O Ce Mg O Mg O O Ce O", "tags": "00011101110100101100001110110011101000110001010010101100001001111000111112211211212111211122221112222112222221121112112221112222221211211211122111111111111111111111", "positions_angstrom": [[0.65, 7.372, 8.79], [7.923, 1.244, 9.019], [8.606, 9.774, 6.006], [7.095, 2.948, 15.709], [3.909, 5.539, 13.957], [7.32, 7.156, 10.098], [7.054, 9.508, 6.449], [7.189, 5.932, 11.138], [8.269, 2.84, 9.415], [6.287, 4.546, 11.192], [3.577, 5.791, 7.381], [3.112, 8.05, 11.915], [9.646, 9.429, 8.314], [1.666, 3.479, 5.454], [8.756, 7.904, 10.242], [0.365, 2.667, 7.552], [8.493, 5.653, 14.196], [6.208, 4.126, 12.738], [6.63, 6.561, 7.184], [2.725, 1.775, 7.076], [2.504, 6.864, 6.782], [7.392, 6.573, 8.629], [7.903, 1.589, 15.268], [9.962, 10.344, 12.541], [2.524, 4.888, 16.636], [6.426, 0.661, 8.756], [5.545, 0.323, 10.066], [9.84, 6.431, 13.645], [10.016, 9.482, 6.746], [9.395, 3.806, 5.682], [9.619, 3.015, 10.266], [0.334, 5.519, 12.764], [1.713, 8.515, 12.614], [0.58, 0.2, 6.563], [6.453, 9.527, 12.165], [1.262, 1.297, 7.565], [8.175, 3.65, 7.994], [7.003, 2.709, 5.755], [6.986, 3.403, 10.284], [4.813, 4.861, 10.559], [0.353, 3.848, 6.406], [1.536, 0.612, 8.994], [5.041, 6.431, 7.473], [3.826, 9.239, 11.036], [3.737, 4.37, 6.635], [4.152, 7.038, 14.499], [5.783, 1.675, 6.064], [3.136, 2.977, 6.07], [7.358, 1.096, 13.823], [4.432, 2.27, 5.337], [3.937, 5.686, 16.872], [7.929, 3.869, 6.408], [3.244, 5.219, 10.386], [0.194, 8.944, 12.23], [6.676, 9.743, 8.022], [6.801, 7.912, 6.279], [5.627, 1.62, 7.699], [6.175, 0.134, 5.623], [2.956, 6.647, 11.158], [0.434, 5.36, 7.022], [0.163, 8.031, 6.329], [10.094, 8.41, 9.458], [0.441, 9.121, 10.625], [2.543, 0.69, 12.767], [6.601, 3.744, 19.027], [0.928, 6.899, 7.235], [2.892, 5.455, 8.813], [7.207, 5.324, 6.297], [5.476, 9.42, 10.906], [10.123, 2.779, 17.737], [2.287, 4.106, 11.113], [3.123, 7.758, 15.542], [1.069, 10.045, 18.839], [1.351, -0.188, 21.116], [10.095, 7.917, 23.126], [5.082, 9.854, 15.09], [8.079, 9.937, 13.198], [3.098, 1.228, 21.599], [2.804, 8.913, 19.356], [2.999, 6.234, 19.363], [6.599, -0.142, 23.07], [0.002, 6.908, 15.038], [10.096, 6.477, 21.602], [4.074, 8.022, 13.19], [6.75, 5.388, 16.806], [3.11, 1.84, 17.453], [4.846, 7.591, 21.312], [10.322, 3.678, 19.087], [2.876, 7.604, 17.708], [4.717, 3.26, 17.361], [4.847, 9.064, 22.7], [8.358, 5.063, 21.116], [3.097, -0.141, 23.072], [8.344, 7.589, 21.314], [8.528, 0.158, 18.877], [3.034, 1.058, 19.403], [10.083, 6.299, 19.473], [6.593, 7.917, 23.128], [4.847, 2.342, 21.308], [6.599, 5.107, 23.071], [4.848, 3.814, 22.699], [1.203, 5.174, 19.093], [5.71, 7.093, 14.97], [10.1, 5.108, 23.076], [3.098, 5.109, 23.074], [3.098, 7.919, 23.126], [8.358, -0.189, 21.116], [1.35, 5.061, 21.116], [10.1, -0.143, 23.074], [10.154, 8.761, 16.069], [9.595, 7.839, 12.749], [8.348, 2.34, 21.314], [4.936, 0.743, 17.543], [2.654, 1.734, 15.424], [10.252, 1.033, 19.565], [1.347, 7.59, 21.315], [6.667, 1.049, 19.447], [6.384, 2.188, 17.686], [3.096, 6.479, 21.601], [6.595, 6.478, 21.602], [1.348, 9.064, 22.701], [4.793, 8.356, 17.811], [7.223, 9.094, 18.512], [10.099, 3.841, 16.464], [4.852, -0.185, 21.115], [10.099, 2.667, 23.123], [8.348, 9.063, 22.701], [6.596, 2.668, 23.125], [1.35, 2.34, 21.312], [1.35, 3.813, 22.701], [8.481, 7.536, 18.977], [3.1, 2.668, 23.125], [2.648, -0.225, 17.202], [5.501, 5.214, 18.351], [6.597, 1.23, 21.6], [1.457, 5.999, 17.198], [1.019, 8.39, 17.533], [8.351, 3.813, 22.7], [4.476, 9.983, 19.056], [6.706, 6.479, 19.431], [0.795, 2.526, 15.072], [10.099, 1.226, 21.599], [4.849, 5.064, 21.114], [0.851, 9.814, 14.877], [2.194, 4.651, 13.28], [6.42, 8.955, 16.329], [0.939, 2.875, 13.081], [7.358, 0.629, 16.505], [9.785, 8.995, 19.459], [9.746, 10.23, 17.313], [2.926, 10.049, 14.878], [1.986, 4.285, 15.247], [0.093, 3.983, 11.619], [9.49, 1.677, 15.098], [0.859, 1.81, 17.3], [6.0, 8.089, 10.149], [6.323, 4.908, 14.743], [8.406, 3.657, 19.685], [8.296, 9.065, 14.915], [9.285, 5.65, 16.148], [8.594, 2.257, 18.061], [8.775, 7.34, 17.046], [1.843, 1.259, 11.124], [2.322, 3.81, 17.875]]}, "run_times": ["melt and quench of 2 cells with the learned potential PET-MAD, 64 runs (164 atoms): 2,116 to 5,305 s each on 4 vCPUs (AMD EPYC, Intel Xeon).", "r²SCAN relaxation, 128 runs (164 atoms): 418 to 20,547 s each on 16 vCPUs (AMD EPYC, Intel Xeon).", "HSE06 single point, 4 runs (164 atoms): 503 to 865 s each on 16 vCPUs (AMD EPYC, Intel Xeon)."]}